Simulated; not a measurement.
{"formula": "MnCoAl2", "space_group": "P4/mmm", "property": "optical response and colour of a metal", "method": {"name": "r²SCAN", "program": "dft", "known_error": "In our tests on 21 metals, its reflectance near 633 nm missed the measured one by 4 percentage points in the median, but by 19 to 28 in copper, TiN and AuAl₂, and in an earlier test by 38 in VN."}, "notes": ["The spectrum is that of independent particles, without local fields or spin–orbit coupling. The free electrons' damping isn't calculated, but taken as 0.1 eV. The transitions between bands are smeared by 0.1 eV, and their lifetimes, which would smooth peaks and dips, are left out.", "A reflectance is a flat surface's at normal incidence, and the colour is that of its mirror reflection in daylight. They and ε are means over polarisations. The film is free-standing and has that mean ε, and the sunlight is AM1.5G. The sphere is far smaller than the wavelength, and a value for a range is a mean over photon energy.", "These are the figures of the magnetic order that is given, and can change much with that order. The plasma energy and colour can be far off if the moments are false.", "The lowest plasmon is taken as the first energy at which ε₁ rises through zero with an ε₂ under 2, or under 5 if that zero is sharp. The strongest peak of energy loss can lie far higher.", "The remaining notes are on the crystal's structure and ground state.", "r²SCAN puts the magnetic metals Cr, Fe and Co too low in energy beside many of their compounds, so one that has been made can seem unstable, most of all where that element is among its competing phases.", "r²SCAN can give a metal moments that are too large, or that the real one lacks, and can choose the wrong order."], "caution": "The crystal's structure or ground state is in some doubt; see the notes after the results.", "values": {"unscreened_plasma_energy_of_free_electrons_eV": 4.74, "least_unscreened_plasma_energy_over_polarisations_eV": 4.11, "polarisation_of_plasmon_and_onset": "along c", "lowest_plasmon_eV": 4.0, "interband_onset_eV": null, "width_of_clear_window_above_plasmon_eV": 0.0, "reflectance_percent": {"450 nm": 44, "550 nm": 45, "633 nm": 46, "650 nm": 47}, "permittivity_at_633_nm": {"ε1": 1.1, "ε2": 14}, "interband_ε2": {"0.5 eV": 28, "0.75 eV": 23, "1 eV": 25, "1.25 eV": 22, "1.5 eV": 18, "2 eV": 14, "3 eV": 12, "5 eV": 8.6}, "colour_CIELAB": {"L*": 73, "a*": 1, "b*": 1, "C*": 2}, "sunlight_absorbed_by_an_opaque_piece_percent": 46, "daylight_through_a_10_nm_film_percent": 32, "width_of_hyperbolic_range_eV": 0.0, "absorption_of_a_small_sphere_in_water_um2_per_um3": {"400 to 700 nm": 17, "700 to 1350 nm": 7.0}, "mean_interband_ε2_from_800_to_2500_nm": 23}, "structure": {"cell": {"a": 2.801, "c": 6.32}, "sites": [["Mn", "1a", 0, 0, 0], ["Co", "1b", 0, 0, 0.5], ["Al", "2h", 0.5, 0.5, 0.2737]], "relaxed_in": "r²SCAN", "starting_structure": "a calculated one from the Materials Project"}, "ground_state": {"method": "r²SCAN", "program": "dft", "energy_above_hull_meV_per_atom": 20, "magnetic_order": "ferrimagnetic"}, "notes_on_the_results": {"notes": ["The free electrons' plasma energy is 4.74 eV (4.1 across c and 5.8 along c). The plasmon is given for light polarised along c, where the crystal conducts best. That polarisation's ε₁ first rises through zero at 1.94 eV, but with an ε₂ of 13 that is too damped to count as a plasmon. The lowest zero that is sharp, or has little loss, is the plasmon at 4.00 eV. By axis, the lowest plasmons are: none under 8 eV (a zero at 0.96 eV is too damped) across c and 4.00 eV (a zero at 1.94 eV is too damped) along c.", "Up to 8 eV, the mean ε₂ of the transitions between bands has a local peak of 12 at 5.3 eV. For light polarised along c, the ε₂ of the transitions between bands is already over 1 at 0.3 eV, the lowest energy that is looked at, so no onset is given. It is over 1 at the plasmon, so no clear window, in which it would stay under 1, opens there.", "Between 0.5 and 5 eV, a small sphere of it in water absorbs with its most prominent peak at 3.83 eV, where its cross-section for each volume is 45 μm² per μm³ and ε is −2.2 + 5.1i for the polarisation that absorbs most. The sphere's plasmon needs ε₁ near −3.5 and a small ε₂.", "From 3.07 eV to 4.00 eV, ε₁ is negative for one polarisation and positive for another, and that is the widest of several such stretches. But to count as hyperbolic it has to be larger in size than ε₂ in both, and no such range is 0.05 eV wide. Within that stretch it comes nearest at 3.82 eV, where ε is 3.3 + 7.5i across c and −2.4 + 5.2i along c.", "The remaining notes are on the crystal's structure and ground state.", "Learned potentials relaxed some other structures of this formula and put them higher, and DFT didn't calculate them, so one may still be lower."]}, "run_times": {"this_property": ["r²SCAN single point with independent-particle optics (4 atoms, 4,046 k-points, 27 empty bands, spin-polarised): 12 min on 4 vCPUs (AMD EPYC)."]}}